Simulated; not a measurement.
{"material": "amorphous Ti₀.₈Hf₀.₂O₂ on monolayer WSe₂", "family": "amorphous insulators on monolayer channels", "design": {"channel": "WSe2", "host": "Ti", "guest": "Hf", "share": 0.2, "nitrogen": 0}, "what": "one periodic stack of amorphous Ti₀.₈Hf₀.₂O₂ and monolayer WSe₂, with two interfaces", "formula": "Hf8Ti32W12H8O84Se24", "method": "A stack is periodic, with one perfect trigonal prismatic sheet of 12 formula units between the two faces of a film of the insulator. The film was melted and quenched alone by the learned potential PET-MAD, with every mass set to 25 u, and four hydrogens on each face, which extra anions balance (two H₂O in an oxide). Restraints kept it within 21 Å, the anions apart, and each hydrogen on an anion near its face. That potential, with D3's dispersion, laid the sheet on the film and set the stack's height. Then r²SCAN+rVV10 relaxed its atoms for up to about eight steps at Γ, and r²SCAN at one other k-point lined up the sheet and the film's middle by the potentials at their atoms. The insulator's edges are medians over 6 cells of the glass alone, which PET-MAD quenched and r²SCAN relaxed. They are from PBE0 with 1/ε∞ of exact exchange, in one snapshot of PET-MAD's zero-point and 300 K vibrations. The sheet is cut from the 2H crystal, as r²SCAN+rVV10 relaxes that. Its edges are the free sheet's in HSE06, each moved as spin–orbit coupling moves r²SCAN's. The code is our DFT code, but for the crystal, the spin–orbit shifts and the glass's ε∞, which are VASP's.", "check_against_measurements": {"summary": "This method failed its check, against 20 barriers for holes by photoemission on MoS₂ and WS₂ of one or more layers. A change of insulator was 1.31 eV off (root mean square), where 0.5 was allowed and predicting no change gives 1.28. The values were 1.0 eV off, and the worst, one each of TiO₂ and ZnO, 2.5 eV. Three changes of channel on silica were 0.95 eV off, against 0.57. Six conduction edges by internal photoemission were from 0.4 eV too low to 1.4 eV too high. These figures are from before hydrogen was tethered to the anions in the melt. The channel's gap, which the barrier for electrons subtracts, is unchecked, as are the density, the permittivity and the bonds.", "properties": {}}, "caveats": ["The barriers rest on the dipoles of the film's faces, which the potential and the assumed amount of hydrogen set, and the standard errors leave that out. The potential feels no long-range field, and nothing keeps a film unpolarised. So a stack's barriers are for the film's middle, between faces whose own can differ by 2 eV. An insulator that is grown on a sheet may meet it quite differently, and its screening of the sheet's gap isn't included.", "A stack has a gap if r²SCAN gives it over 0.3 eV at its one k-point. The others are averaged in, and the mean is unsound if they are the majority.", "By our own rule, a cell is partly crystallised if its cations' strongest Bragg peak is over half a perfect crystal's. Glassy ones have 0.15 to 0.4 of it, and some lie between.", "The hybrid's gaps of these glasses can miss those of real films by about 2 eV either way. Silica's is 9.9 eV against a measured 8.9 (Afanas'ev and Stesmans, 2000).", "The quick quench leaves defects in some films, such as molecules of water, or silicon with under four anions."], "this_stack": {"electron_barrier_ev": -0.359, "hole_barrier_ev": 3.403, "r2scan_gap_at_one_k_point_ev": 1.004}, "mean_of_all_stacks": {"electron_barrier_ev": -0.067, "hole_barrier_ev": 3.11, "percent_with_a_gap": 100.0}, "partly_crystallised": false, "strongest_bragg_peak_of_the_cations": 0.24, "closest_pair_across_without_hydrogen": {"atoms": "Se–O", "angstrom": 2.83}, "hydrogens_on_no_anion": 0, "oxygens_with_two_or_more_hydrogens": 1, "quench_ps": 14.7, "structure_from_learned_potential": {"lattice_angstrom": [[11.424, 0.0, 0.0], [-5.712, 9.894, 0.0], [0.0, 0.0, 23.228]], "sites_fractional": [["W", 0.1607, 0.6641, 0.0678], ["Se", 0.8285, 0.3317, 0.9958], ["Se", 0.8274, 0.3303, 0.1398], ["W", 0.3262, 0.9968, 0.0665], ["Se", 0.9945, 0.6638, 0.9959], ["Se", 0.9944, 0.6651, 0.1393], ["W", 0.1611, 0.1649, 0.0672], ["Se", 0.8267, 0.8297, 0.9954], ["Se", 0.828, 0.8316, 0.1386], ["W", 0.3265, 0.4965, 0.0683], ["Se", 0.9951, 0.1655, 0.9953], ["Se", 0.9942, 0.1642, 0.139], ["W", 0.4941, 0.8314, 0.0672], ["Se", 0.1614, 0.4979, 0.9961], ["Se", 0.1605, 0.4977, 0.1398], ["W", 0.494, 0.3322, 0.0671], ["Se", 0.1604, 0.9977, 0.9951], ["Se", 0.161, 0.9979, 0.1385], ["W", 0.6613, 0.6637, 0.0677], ["Se", 0.3278, 0.332, 0.9957], ["Se", 0.3272, 0.3303, 0.1395], ["W", 0.829, 0.998, 0.0666], ["Se", 0.4926, 0.6632, 0.9973], ["Se", 0.4949, 0.6651, 0.1392], ["W", 0.662, 0.1654, 0.0673], ["Se", 0.327, 0.8298, 0.9956], ["Se", 0.3283, 0.8323, 0.1388], ["W", 0.8283, 0.4974, 0.068], ["Se", 0.4947, 0.1648, 0.9955], ["Se", 0.492, 0.1643, 0.1371], ["W", 0.9943, 0.831, 0.0671], ["Se", 0.6623, 0.4976, 0.9963], ["Se", 0.6608, 0.4975, 0.1392], ["W", 0.9946, 0.3315, 0.0678], ["Se", 0.6613, 0.9992, 0.996], ["Se", 0.6626, 0.997, 0.1373], ["Ti", 0.9686, 0.2519, 0.684], ["O", 0.544, 0.529, 0.6512], ["Hf", 0.8988, 0.1492, 0.367], ["O", 0.2787, 0.128, 0.6545], ["O", 0.9978, 0.007, 0.6206], ["O", 0.3571, 0.8343, 0.6706], ["O", 0.8433, 0.9585, 0.8024], ["O", 0.5449, 0.2745, 0.4205], ["O", 0.0206, 0.5538, 0.5141], ["O", 0.4047, 0.1971, 0.8347], ["Ti", 0.1582, 0.1076, 0.5903], ["Ti", 0.5005, 0.8953, 0.8436], ["Ti", 0.381, 0.0348, 0.5276], ["O", 0.4414, 0.3128, 0.325], ["Ti", 0.9036, 0.7169, 0.6647], ["O", 0.6292, 0.6296, 0.8834], ["Ti", 0.7145, 0.488, 0.5629], ["Ti", 0.0743, 0.4905, 0.4471], ["Ti", 0.2269, 0.6448, 0.6638], ["Ti", 0.5011, 0.328, 0.7845], ["O", 0.2037, 0.0568, 0.3306], ["Ti", 0.3269, 0.5944, 0.7699], ["Ti", 0.6054, 0.888, 0.4034], ["O", 0.41, 0.2086, 0.5235], ["O", 0.7383, 0.7464, 0.4733], ["O", 0.3764, 0.3453, 0.7402], ["O", 0.3636, 0.7217, 0.8211], ["O", 0.6643, 0.1075, 0.8348], ["Ti", 0.7454, 0.3757, 0.6771], ["O", 0.1866, 0.3084, 0.3042], ["Ti", 0.5637, 0.6752, 0.6855], ["Ti", 0.1572, 0.2761, 0.7688], ["Hf", 0.0757, 0.7435, 0.5452], ["Hf", 0.2478, 0.9352, 0.6661], ["O", 0.9552, 0.5119, 0.3964], ["O", 0.5814, 0.8506, 0.4897], ["O", 0.7661, 0.2451, 0.3947], ["O", 0.594, 0.8439, 0.8877], ["O", 0.6182, 0.0988, 0.2407], ["O", 0.9885, 0.8143, 0.2893], ["Ti", 0.9693, 0.6768, 0.3477], ["O", 0.9021, 0.276, 0.3031], ["O", 0.6861, 0.018, 0.3436], ["Ti", 0.8733, 0.4031, 0.3301], ["Ti", 0.2588, 0.4527, 0.5634], ["O", 0.9724, 0.2255, 0.7726], ["Ti", 0.4549, 0.3585, 0.475], ["O", 0.3231, 0.0124, 0.4374], ["Ti", 0.6316, 0.1384, 0.316], ["Ti", 0.2925, 0.0128, 0.8221], ["O", 0.6826, 0.0257, 0.5938], ["O", 0.5374, 0.643, 0.7645], ["O", 0.25, 0.4375, 0.8088], ["O", 0.7684, 0.5777, 0.3548], ["O", 0.9665, 0.5676, 0.2914], ["O", 0.0326, 0.0847, 0.4073], ["O", 0.8245, 0.2401, 0.5088], ["O", 0.7308, 0.4149, 0.4977], ["O", 0.6068, 0.3541, 0.6146], ["Hf", 0.929, 0.9376, 0.472], ["Hf", 0.6719, 0.7759, 0.8236], ["O", 0.6161, 0.7519, 0.3694], ["O", 0.3203, 0.4007, 0.4908], ["Ti", 0.6897, 0.2525, 0.4633], ["O", 0.3868, 0.9578, 0.8661], ["Ti", 0.7132, 0.0306, 0.5169], ["O", 0.6929, 0.3349, 0.31], ["Ti", 0.2798, 0.8245, 0.427], ["O", 0.8689, 0.6608, 0.5857], ["O", 0.1114, 0.9025, 0.8396], ["Hf", 0.7631, 0.0792, 0.7662], ["Ti", 0.02, 0.9718, 0.3379], ["Ti", 0.5943, 0.3974, 0.3589], ["O", 0.9309, 0.0412, 0.3059], ["O", 0.9582, 0.2494, 0.6055], ["O", 0.6197, 0.081, 0.7075], ["O", 0.2817, 0.3191, 0.5994], ["O", 0.0497, 0.8586, 0.7069], ["O", 0.8398, 0.9808, 0.5411], ["O", 0.6439, 0.4576, 0.8223], ["O", 0.8477, 0.311, 0.7077], ["O", 0.5682, 0.0844, 0.4936], ["O", 0.3015, 0.2439, 0.4222], ["O", 0.842, 0.4162, 0.6038], ["Ti", 0.351, 0.1315, 0.375], ["Ti", 0.5792, 0.6908, 0.5266], ["O", 0.4381, 0.8601, 0.3946], ["O", 0.6118, 0.8538, 0.6669], ["O", 0.5591, 0.5048, 0.4155], ["O", 0.1955, 0.9659, 0.5726], ["O", 0.1071, 0.384, 0.5106], ["O", 0.6727, 0.7619, 0.5865], ["O", 0.6018, 0.8936, 0.7806], ["Hf", 0.9975, 0.9185, 0.7817], ["O", 0.4373, 0.0269, 0.6019], ["O", 0.3105, 0.9851, 0.7476], ["O", 0.7902, 0.0203, 0.4377], ["O", 0.1697, 0.5892, 0.7333], ["O", 0.0536, 0.3205, 0.4099], ["O", 0.1464, 0.3107, 0.6934], ["Ti", 0.9553, 0.3767, 0.5622], ["O", 0.4649, 0.0837, 0.3351], ["O", 0.8505, 0.0643, 0.688], ["O", 0.3754, 0.6179, 0.6845], ["Ti", 0.7977, 0.9371, 0.6239], ["O", 0.1136, 0.7345, 0.6328], ["O", 0.8247, 0.7294, 0.8016], ["O", 0.0993, 0.1256, 0.5123], ["O", 0.1345, 0.7799, 0.3801], ["Hf", 0.4313, 0.3274, 0.6585], ["O", 0.4027, 0.6158, 0.5551], ["O", 0.1405, 0.1132, 0.7827], ["O", 0.2682, 0.8289, 0.5095], ["O", 0.8265, 0.5534, 0.6986], ["O", 0.2266, 0.6291, 0.4321], ["O", 0.1478, 0.5067, 0.6073], ["O", 0.7908, 0.7838, 0.6776], ["O", 0.573, 0.3004, 0.7174], ["O", 0.9033, 0.8265, 0.3885], ["O", 0.0093, 0.8299, 0.4933], ["Ti", 0.1577, 0.2586, 0.4551], ["Ti", 0.542, 0.9692, 0.6516], ["Ti", 0.71, 0.6791, 0.4001], ["O", 0.5735, 0.5098, 0.5297], ["H", 0.2086, 0.3999, 0.3117], ["H", 0.039, 0.8196, 0.2553], ["H", 0.5515, 0.1102, 0.2196], ["H", 0.2712, 0.3089, 0.3097], ["H", 0.5573, 0.6119, 0.9098], ["H", 0.7989, 0.6345, 0.8033], ["H", 0.6506, 0.1784, 0.8495], ["H", 0.6332, 0.5146, 0.8529]]}, "structure_after_r2scan": {"lattice_angstrom": [[11.424, 0.0, 0.0], [-5.712, 9.894, 0.0], [0.0, 0.0, 23.228]], "sites_fractional": [["W", 0.1484, 0.6536, 0.0681], ["Se", 0.8147, 0.3202, 0.996], ["Se", 0.8152, 0.3206, 0.1402], ["W", 0.3134, 0.9851, 0.0672], ["Se", 0.9816, 0.653, 0.9958], ["Se", 0.9816, 0.6544, 0.1396], ["W", 0.1486, 0.154, 0.0676], ["Se", 0.8146, 0.8198, 0.9951], ["Se", 0.8153, 0.8205, 0.1394], ["W", 0.3133, 0.4854, 0.0684], ["Se", 0.9822, 0.1544, 0.9955], ["Se", 0.9814, 0.153, 0.1397], ["W", 0.4812, 0.8208, 0.0675], ["Se", 0.1478, 0.4866, 0.9962], ["Se", 0.1473, 0.4865, 0.1403], ["W", 0.4811, 0.3216, 0.0678], ["Se", 0.1482, 0.9872, 0.9953], ["Se", 0.1476, 0.9863, 0.1393], ["W", 0.6488, 0.6536, 0.0677], ["Se", 0.3149, 0.3209, 0.9956], ["Se", 0.3141, 0.3197, 0.1402], ["W", 0.8159, 0.9867, 0.0671], ["Se", 0.4793, 0.6525, 0.9972], ["Se", 0.4816, 0.6538, 0.1396], ["W", 0.6491, 0.1541, 0.0683], ["Se", 0.3139, 0.8189, 0.9955], ["Se", 0.3152, 0.8206, 0.1399], ["W", 0.8147, 0.4867, 0.0681], ["Se", 0.4818, 0.1541, 0.9961], ["Se", 0.4789, 0.1532, 0.1382], ["W", 0.9812, 0.8203, 0.0672], ["Se", 0.6485, 0.4866, 0.996], ["Se", 0.6482, 0.4873, 0.14], ["W", 0.9812, 0.3202, 0.068], ["Se", 0.649, 0.9892, 0.9963], ["Se", 0.6497, 0.985, 0.1386], ["Ti", 0.9779, 0.2589, 0.6851], ["O", 0.5431, 0.5286, 0.651], ["Hf", 0.9068, 0.1518, 0.367], ["O", 0.2882, 0.127, 0.6561], ["O", 0.0095, 0.0125, 0.6213], ["O", 0.3557, 0.8491, 0.6657], ["O", 0.8426, 0.9704, 0.803], ["O", 0.5535, 0.2753, 0.4185], ["O", 0.0202, 0.5519, 0.5148], ["O", 0.3956, 0.2019, 0.8382], ["Ti", 0.1674, 0.1107, 0.5895], ["Ti", 0.4998, 0.9109, 0.8407], ["Ti", 0.375, 0.0295, 0.5265], ["O", 0.4464, 0.3109, 0.3241], ["Ti", 0.903, 0.7101, 0.6657], ["O", 0.6239, 0.6416, 0.8801], ["Ti", 0.7113, 0.4835, 0.565], ["Ti", 0.076, 0.4891, 0.448], ["Ti", 0.2331, 0.6537, 0.6606], ["Ti", 0.5012, 0.3303, 0.7884], ["O", 0.2079, 0.0551, 0.3322], ["Ti", 0.3344, 0.6062, 0.7664], ["Ti", 0.6094, 0.8911, 0.4038], ["O", 0.4178, 0.2104, 0.5217], ["O", 0.7436, 0.743, 0.4748], ["O", 0.3796, 0.3495, 0.7422], ["O", 0.3669, 0.7362, 0.8146], ["O", 0.6645, 0.1226, 0.8309], ["Ti", 0.7414, 0.3653, 0.6792], ["O", 0.1901, 0.3011, 0.3122], ["Ti", 0.57, 0.6835, 0.6808], ["Ti", 0.1667, 0.2852, 0.7692], ["Hf", 0.0774, 0.7416, 0.5464], ["Hf", 0.2347, 0.9344, 0.6763], ["O", 0.9609, 0.5137, 0.3958], ["O", 0.5879, 0.85, 0.4894], ["O", 0.7793, 0.2491, 0.3938], ["O", 0.5872, 0.855, 0.8844], ["O", 0.6325, 0.1116, 0.2405], ["O", 0.9907, 0.8143, 0.2895], ["Ti", 0.9728, 0.6771, 0.346], ["O", 0.9207, 0.2838, 0.3035], ["O", 0.6924, 0.0224, 0.3447], ["Ti", 0.8821, 0.4046, 0.3292], ["Ti", 0.2613, 0.4522, 0.5637], ["O", 0.9821, 0.2322, 0.7721], ["Ti", 0.4617, 0.3586, 0.475], ["O", 0.33, 0.0119, 0.4375], ["Ti", 0.6341, 0.1384, 0.3157], ["Ti", 0.2857, 0.0171, 0.8286], ["O", 0.6974, 0.0315, 0.5929], ["O", 0.5402, 0.6566, 0.7599], ["O", 0.2578, 0.4511, 0.8066], ["O", 0.7743, 0.5812, 0.3544], ["O", 0.9709, 0.5691, 0.2902], ["O", 0.0396, 0.0865, 0.4075], ["O", 0.8319, 0.242, 0.509], ["O", 0.7274, 0.4092, 0.5002], ["O", 0.6062, 0.3483, 0.6173], ["Hf", 0.9341, 0.939, 0.472], ["Hf", 0.6686, 0.7891, 0.8214], ["O", 0.6235, 0.756, 0.3709], ["O", 0.3244, 0.3985, 0.4919], ["Ti", 0.6965, 0.2528, 0.4609], ["O", 0.3824, 0.9631, 0.8702], ["Ti", 0.7215, 0.035, 0.5155], ["O", 0.6993, 0.3348, 0.3116], ["Ti", 0.2823, 0.8228, 0.4264], ["O", 0.8662, 0.6545, 0.5868], ["O", 0.1039, 0.9117, 0.8447], ["Hf", 0.7668, 0.0939, 0.7639], ["Ti", 0.024, 0.9716, 0.338], ["Ti", 0.5999, 0.3996, 0.3575], ["O", 0.932, 0.0386, 0.3067], ["O", 0.972, 0.2552, 0.6062], ["O", 0.6235, 0.0973, 0.7007], ["O", 0.2845, 0.3167, 0.6005], ["O", 0.0437, 0.8553, 0.7123], ["O", 0.8458, 0.9773, 0.5417], ["O", 0.6382, 0.4652, 0.8256], ["O", 0.8491, 0.3063, 0.7123], ["O", 0.5846, 0.08, 0.4836], ["O", 0.3097, 0.2456, 0.422], ["O", 0.8419, 0.4079, 0.6067], ["Ti", 0.358, 0.1323, 0.3742], ["Ti", 0.5822, 0.6924, 0.5263], ["O", 0.4397, 0.8556, 0.3934], ["O", 0.6193, 0.8659, 0.6681], ["O", 0.5655, 0.5047, 0.4156], ["O", 0.2074, 0.9692, 0.5727], ["O", 0.1124, 0.3858, 0.5116], ["O", 0.6661, 0.7619, 0.5889], ["O", 0.6039, 0.9111, 0.7772], ["Hf", 0.9935, 0.926, 0.785], ["O", 0.4662, 0.0359, 0.5895], ["O", 0.3083, 0.9817, 0.7547], ["O", 0.7984, 0.021, 0.4381], ["O", 0.1741, 0.5969, 0.7295], ["O", 0.0583, 0.3203, 0.4122], ["O", 0.1575, 0.3235, 0.6941], ["Ti", 0.9569, 0.3759, 0.5629], ["O", 0.4656, 0.0792, 0.3338], ["O", 0.8587, 0.0709, 0.6875], ["O", 0.3822, 0.6326, 0.6795], ["Ti", 0.8039, 0.9415, 0.6237], ["O", 0.1036, 0.7369, 0.6352], ["O", 0.8189, 0.7367, 0.7994], ["O", 0.1066, 0.1261, 0.5126], ["O", 0.1387, 0.7804, 0.3798], ["Hf", 0.4348, 0.329, 0.6614], ["O", 0.4043, 0.615, 0.5531], ["O", 0.1433, 0.1167, 0.7784], ["O", 0.2667, 0.8242, 0.5091], ["O", 0.821, 0.546, 0.6986], ["O", 0.2282, 0.6277, 0.4334], ["O", 0.1532, 0.5141, 0.6059], ["O", 0.7947, 0.7862, 0.6749], ["O", 0.574, 0.3034, 0.721], ["O", 0.9091, 0.8283, 0.39], ["O", 0.013, 0.8319, 0.4967], ["Ti", 0.1651, 0.2598, 0.4547], ["Ti", 0.547, 0.9769, 0.6473], ["Ti", 0.7155, 0.6807, 0.4009], ["O", 0.5752, 0.5093, 0.5309], ["H", 0.1993, 0.3829, 0.2962], ["H", 0.0284, 0.8175, 0.2519], ["H", 0.5649, 0.1198, 0.2181], ["H", 0.2788, 0.3093, 0.3093], ["H", 0.5583, 0.6248, 0.9099], ["H", 0.7935, 0.6425, 0.805], ["H", 0.6761, 0.1923, 0.8573], ["H", 0.6286, 0.5283, 0.8549]]}, "definitions": "The barrier for holes is the channel's valence edge less the insulator's, and that for electrons is the insulator's conduction edge less the channel's. By our own rule, the glass's valence edge passes over one filled level for every 20 anions, which in oxides usually puts it 0.2 to 0.7 eV under the highest, and with nitrogen can put it further. Its conduction edge passes over up to as many empty levels that are spread over fewer than ten atoms.", "run_times": ["r²SCAN and HSE06 on the channel in our DFT code, 2 runs (3 to 12 atoms): 24 to 45 s each on 16 vCPUs (AMD EPYC, Intel Xeon).", "melt, quench and vibrations of the glass with PET-MAD, 6 runs (105 atoms): 1,801 to 2,863 s each on 4 vCPUs (AMD EPYC).", "r²SCAN relaxation of the glass in our DFT code, 6 runs (105 atoms): 238 to 705 s each on 16 vCPUs (AMD EPYC, Intel Xeon).", "levels of the glass in our DFT code, once with HSE06 and twice with dielectric-dependent PBE0, 6 runs (105 atoms): 349 to 1,155 s each on 16 vCPUs (AMD EPYC, Intel Xeon).", "melt and quench of the film with PET-MAD, 16 runs (132 atoms): 1,188 to 2,340 s each on 4 vCPUs (AMD EPYC, Intel Xeon).", "relaxation of the sheet on the film with PET-MAD and D3, 16 runs (168 atoms): 568 to 807 s each on 4 vCPUs (AMD EPYC).", "r²SCAN+rVV10 relaxation of the stack in our DFT code, 16 runs (168 atoms): 85 to 200 s each on 16 vCPUs (AMD EPYC, Intel Xeon)."]}